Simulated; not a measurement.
{"formula": "In2TeO6", "space_group": "P321", "property": "point defect", "of": {"defect": "Cr on In's site", "site": ["In", "3f", 0.7065, 0, 0.5]}, "method": {"name": "DD-RSH-CAM supercell at one k-point, with the atoms held where r²SCAN left them after a search in PBEsol, and corrected for its size", "program": "Our DFT code for the hybrid's energies, with VASP 6.6.1 for the search and the defect's orbitals, our DFT code for the band gap and the permittivities, and pydefect 0.10.1 for the correction", "known_error": "Only four levels of V to Ni in semiconductors were checked, which were 0.5 eV from measured ones on average and up to 1.2. Those checks against measurement, and any on this hybrid's levels in the notes, took its energies from VASP, and weren't repeated with our DFT code's, which are used here."}, "notes": ["Only the nearest neighbours are listed, so longer bonds may be left out.", "In our tests on nine oxides of Zn, Cd or main-group metals, DD-RSH-CAM's gap was always wider than the measured one, by 0.7 eV on average. So this gap may be too wide, and levels may lie nearer one edge or both than is given.", "The remaining notes are on the crystal's structure and ground state.", "The gap of an oxide of Zn, Cd, In or tetravalent Sn in r²SCAN is often half the real one."], "caution": "Some of these results are doubtful; see the notes after them.", "values": {"host_band_gap_eV": 4.43, "stable_charges": [2, 1, 0], "further_charges_may_be_stable": true, "transition_levels": [{"charges": "+2/+1", "above_valence_band_eV": 0.58, "below_conduction_band_eV": 3.85}, {"charges": "+1/0", "above_valence_band_eV": 1.32, "below_conduction_band_eV": 3.11}]}, "structure": {"cell": {"a": 8.923, "c": 4.845}, "sites": [["In", "3e", 0.3698, 0, 0], ["In", "3f", 0.7065, 0, 0.5], ["Te", "1a", 0, 0, 0], ["Te", "2d", "1/3", "2/3", 0.4913], ["O", "6g", 0.0864, 0.2059, 0.2194], ["O", "6g", 0.1285, 0.5887, 0.2677], ["O", "6g", 0.2206, 0.46, 0.7148]], "relaxed_in": "r²SCAN", "starting_structure": "a calculated one from the Materials Project"}, "ground_state": {"method": "r²SCAN", "program": "our DFT code", "energy_above_hull_meV_per_atom": 0, "magnetic_order": "none"}, "notes_on_the_results": {"notes": ["Charges from +3 to −1 were calculated, in a supercell of 81 atoms whose images lie 10.2 Å apart. There, at one mean-value k-point, away from Γ, VASP relaxed 32 defect structures with PBEsol, and then, with r²SCAN, the best at each charge that the defect held. A relaxation stops, often at its first step in the second functional, once it is predicted to gain under 4 meV more in the first or 8 meV in the second, and that gain is counted. One that runs out of steps may have up to 50 meV left. The size correction (after Kumagai and Oba) uses a static permittivity of 11.3 to 11.7 by axis. Of two sites it is on the one that is lowest at a charge of +3, by 0.65 eV in PBEsol. Its other charges were started only there, and on another site its levels may differ.", "VASP then ran DD-RSH-CAM on five of the defect's structures and on the perfect cell, with the atoms held. Those are the states that were stable in r²SCAN or might become so, with any other spin that lay lowest in PBEsol but that neither of the two could hold, and the hybrid hasn't tested any other charge. The valence-band top is the perfect cell's highest level, moved by r²SCAN's step from its k-point to the true top, and the gap of 4.4 eV is DD-RSH-CAM's by our DFT code. These values leave out spin–orbit coupling, which hardly changes the ground state's gap. DD-RSH-CAM's share of exact exchange falls from 100% at short range to 25% at long range, which is the inverse of the crystal's electronic permittivity, and is half way between at 0.3 Å. Our DFT code then ran each of VASP's DD-RSH-CAM supercells again, with its own PAW files, starting from VASP's spins, and sought no other spin. The hybrid's energies and forces, the potentials for its size corrections and the perfect cell's levels are all our DFT code's. VASP's runs give only the shapes and heights of the defect's orbitals, which decide whether a state counts, and the atoms' shares of the spin.", "The study in r²SCAN has these doubts. At a charge of +3, but for the move of the valence-band top to HSE06's, holes are bound hardly more deeply than in the perfect crystal, if at all, and may lie on the host. So that charge isn't counted. Whether a charge more positive than +2 is stable isn't known, since that turns on an energy that this method can't give. The hybrid ran only on its structures, so a level beside a charge of +3 isn't settled here either.", "As the Fermi level rises through the gap, the defect's charge goes from +2 to +1, then 0. (+2/+1) lies 0.58 eV above the valence-band top and 3.85 eV below the conduction-band bottom. (+1/0) lies 1.32 eV above the valence-band top and 3.11 eV below the conduction-band bottom. No negative state was found to be stable in the gap.", "Counting from the valence-band top, the study from r²SCAN's energies, in HSE06's gap of 3.1 eV, has (+3/+2) at 0.46 eV; (+2/+1) at 0.97 eV; (+1/0) at 1.74 eV. That puts (+3/+2) 2.62 eV, (+2/+1) 2.11 eV and (+1/0) 1.34 eV below HSE06's conduction-band bottom. Not all of that study's levels are settled.", "At a charge of +2, with one unpaired electron and 64% of the atoms' spin on one Cr, it has 6 O at 1.73 to 2.01 Å, where In had 6 O at 2.11 to 2.21 Å. At a charge of +1, with two unpaired electrons and 89% of the atoms' spin on one Cr, it has 6 O at 1.90 to 1.98 Å, where In had 6 O at 2.11 to 2.21 Å. At a charge of 0, with three unpaired electrons and 97% of the atoms' spin on one Cr, it has 6 O at 2.02 Å, where In had 6 O at 2.11 to 2.21 Å.", "In DD-RSH-CAM some of the charge is in a band at a charge of −1, so that state is left out.", "At a charge of +2, DD-RSH-CAM leaves a force of 3.9 eV/Å, net of any in the perfect cell, on an atom, so that state might gain up to some tenths of an eV by relaxing.", "At a charge of +1 and −1 at least one starting structure didn't settle, or rearranged the whole cell, and is left out. Where Cr has a partly filled d or f shell, its levels are less sure, since its structures and spins come from semilocal functionals, and a hybrid too can misplace such a shell.", "The remaining notes are on the crystal's structure and ground state.", "An estimate puts this formula's other structure higher. It rests on a stored DFT result in our DFT code's r²SCAN+rVV10, shifted by a fit to the scale of our DFT code's r²SCAN. Only the shift depends on a structure that a learned potential relaxed."]}, "run_times": {"this_property": ["Our DFT code, r²SCAN DFPT permittivity and Born charges with their ground state (27 atoms, 45 k-points, further k-points of its own for the field's response): 1.7 min on 16 vCPUs (AMD EPYC).", "Our DFT code, RPA@r²SCAN dielectric matrix at one q-point with its ground state (27 atoms, 2 k-points, 1,394 empty bands, 150 eV screening cutoff): 32 s on 16 vCPUs (AMD EPYC).", "Our DFT code, DD-RSH-CAM single point (27 atoms, 36 k-points): 76 s on 16 vCPUs (AMD EPYC).", "Our DFT code, DD-RSH-CAM's screened stand-in single point with band energies (27 atoms, 36 k-points, bands at 1 k-point): 93 s on 16 vCPUs (AMD EPYC).", "Our DFT code, r²SCAN single point (27 atoms, 36 k-points): 20 s on 4 vCPUs (Intel Xeon 6975P-C).", "Our DFT code, HSE06 single point with band energies (27 atoms, 36 k-points, bands at 1 k-point): 66 s on 16 vCPUs (AMD EPYC).", "Our DFT code, r²SCAN single point with band energies (27 atoms, 72 k-points, bands at 4 k-points): 27 s on 4 vCPUs (Intel Xeon 6975P-C).", "Our DFT code, r²SCAN DFPT Γ-point phonons, permittivity and Born charges with their ground state (27 atoms, 45 k-points, further k-points of its own for the field's response): 2.2 min on 16 vCPUs (AMD EPYC).", "pydefect, finite-size charge corrections, 34 runs: 2 to 3 s each on 4 vCPUs, summing to 77 s.", "Our DFT code, DD-RSH-CAM single point of a supercell, 6 runs (81 atoms, 1 k-point): from 8.8 min to 45 min (spin-polarised) on 4 vCPUs (Intel Xeon), summing to 2.4 h.", "Its runs, timed or not, include those on the perfect crystal, and the semilocal search for the defect's structures."]}}